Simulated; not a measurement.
{"formula": "CsNiScS3", "space_group": "P2_1/m", "property": "band gap", "method": {"name": "HSE06, without phonons or spin–orbit coupling", "program": "dft", "known_error": "In our tests on 44 magnetic insulators of 3d metals, HSE06 missed the measured gap, mostly an edge of absorption, by 0.7 eV on average, and was usually too wide."}, "notes": ["Whether the gap is direct is judged in the zone of the magnetic cell, which is twice as large as the crystal's primitive cell and folds its bands.", "HSE06 can open a false gap in a magnetic chalcogenide, pnictide or intermetallic compound of V, Cr, Fe, Co or Ni that is really a metal, or make a real gap far too wide: in one of our tests three times the measured one.", "The remaining notes are on the crystal's structure and ground state.", "Without a U, r²SCAN+rVV10 can turn an insulating sulfide or selenide with moments into a metal, as r²SCAN did GaV₄S₈ in our tests, though most such metals had no gap in HSE06 either.", "r²SCAN+rVV10 can give a metal moments that are too large, or that the real one lacks, and can choose the wrong order."], "caution": "Some of these results are doubtful; see the notes after them.", "values": {"band_gap_eV": 0.66, "gap_type": "indirect", "least_direct_gap_eV": 1.36}, "structure": {"cell": {"a": 9.13, "b": 3.765, "c": 9.434, "beta": 113.84}, "sites": [["Cs", "2e", 0.2184, 0.25, 0.2468], ["Ni", "2e", 0.0784, 0.25, 0.5998], ["Sc", "2e", 0.6665, 0.25, 0.1354], ["S", "2e", 0.1341, 0.25, 0.854], ["S", "2e", 0.5182, 0.25, 0.8452], ["S", "2e", 0.815, 0.25, 0.4475]], "relaxed_in": "r²SCAN+rVV10", "starting_structure": "a calculated one from the Alexandria database"}, "ground_state": {"method": "r²SCAN+rVV10", "program": "dft", "energy_above_hull_meV_per_atom": 62, "band_gap_eV": 0.0, "magnetic_order": "antiferromagnetic", "kind_of_order_is_decided_in_this_method": false}, "notes_on_the_results": {"notes": ["HSE06's state is the lower of two that were found with the d or f orbitals filled differently, by 24 meV per atom.", "The structure was relaxed as a metal's, since r²SCAN+rVV10 leaves it no gap.", "The remaining notes are on the crystal's structure and ground state.", "The magnetic order is undecided, since the lowest states are too close to rank with confidence."]}, "run_times": {"this_property": ["HSE06 single point with band energies, 2 runs (24 atoms, 30 k-points, bands at 9 k-points, spin-polarised): 2.6 to 4.4 min each on 32 vCPUs (Intel Xeon).", "PBEsol+U single point, 4 runs (24 atoms, 6 k-points, spin-polarised): 28 to 34 s each on 4 vCPUs (Intel Xeon), summing to 2.1 min.", "PBEsol+U search for the lowest filling of the orbitals (24 atoms, 6 k-points, spin-polarised, light settings): 2.3 min on 4 vCPUs (Intel Xeon).", "Together these used 4.0 vCPU-hours."]}}